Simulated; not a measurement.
{"formula": "PbS", "space_group": "Fm-3m", "property": "relaxed structure and ground state", "method": {"name": "HSEsol", "program": "dft", "in_general": "The crystal is relaxed with density functional theory in a plane-wave PAW code, using HSEsol, a hybrid of PBEsol with a quarter of exact exchange at short range, with spin. DFT starts from a learned potential's guess (PET-MAD or PET-OMat) where that lies near the starting structure, and from the starting structure too where the guess goes far. A few collinear magnetic orders are tried wherever a moment survives, and the relaxation keeps the starting symmetry unless such an order lowers it. All this is at 0 K, for perfectly ordered crystals, without zero-point energy, spin–orbit coupling, a Hubbard U or long-range dispersion forces. Here r²SCAN relaxes each crystal first and searches its magnetic orders. HSEsol then relaxes it again on a coarser k-mesh, and its energy is corrected to the usual mesh by the change that r²SCAN shows between the two. In HSE06, where we tested it, that leaves an error of about 2 meV per atom in an insulator, and up to 20 in a metal. Where both functionals give a crystal no moments and a gap of over 0.15 eV, and r²SCAN shows that the coarser mesh displaces its structure, that is corrected in the same way.", "caveats": ["Spin–orbit coupling, which is left out, may narrow or close this gap. In our tests on 186 insulators with lead, pooled over methods from PBE and r²SCAN to hybrids and G₀W₀, it took 0.3 eV off the gap in the median, and up to 1.4.", "HSEsol keeps HSE06's screening length, which HSE06's authors chose partly by its agreement with 13 solids' measured band gaps, and this crystal may have been among them."]}, "values": {"volume_Å3_per_atom": 25.6, "density_g_per_cm3": 7.76, "formation_energy_eV_per_atom": -0.565, "band_gap_eV": 0.6, "least_direct_gap_eV": 0.6, "magnetic_order": "none"}, "structure": {"cell": {"a": 5.895}, "sites": [["Pb", "4a", 0, 0, 0], ["S", "4b", 0.5, 0.5, 0.5]], "relaxed_in": "HSEsol", "starting_structure": "a measured one from the Crystallography Open Database", "before_relaxation": {"space_group": "Fm-3m", "cell": {"a": 5.93}, "sites": [["Pb", "4a", 0, 0, 0], ["S", "4b", 0.5, 0.5, 0.5]]}}, "measured": ["Measured at 250 K: a = 5.930 Å (Noda et al., Acta Crystallographica C, 1987; COD 9013402). The relaxed volume is 1.8% smaller."], "notes_on_the_results": {"notes": ["Relaxed PbS: space group Fm-3m, 2 atoms in the primitive cell, 25.60 Å³ per atom, 7.76 g/cm³", "Neighbours: Pb has 6 S at 2.95 Å [PbS₆ octahedron]. S has 6 Pb at 2.95 Å.", "Formation energy: −0.565 eV per atom, from fcc Pb (space group Fm-3m) and orthorhombic S₈ (space group Fddd).", "Magnetism: no moments.", "r²SCAN had relaxed the crystal to 26.65 Å³ per atom.", "Band gap (HSEsol): 0.60 eV, direct, at L. Spin–orbit coupling, which is left out, may narrow or close this gap. In our tests on 186 insulators with lead, pooled over methods from PBE and r²SCAN to hybrids and G₀W₀, it took 0.3 eV off the gap in the median, and up to 1.4. On this structure r²SCAN's gap is 0.54 eV, and direct."]}, "run_times": {"this_calculation": ["r²SCAN single point, 4 runs (2 atoms): from 1 s (5×5×5 k-mesh) to 7 s (6×6×6 k-mesh, spin-polarised) on 4 vCPUs (Intel Xeon), summing to 12 s.", "r²SCAN relaxation, 2 runs (2 atoms, 4 steps): 3 s (7×7×7 k-mesh) and 9 s (9×9×9 k-mesh) on 4 vCPUs (Intel Xeon).", "HSEsol relaxation (2 atoms, 5×5×5 k-mesh, 5 steps): 27 s on 16 vCPUs (Intel Xeon).", "r²SCAN single point with band energies, 2 runs (2 atoms, 432 k-points): 1 s (bands at 12 k-points) and 5 s (bands at 96 k-points) on 4 vCPUs (Intel Xeon).", "HSEsol single point with band energies (2 atoms, 7×7×7 k-mesh, bands at 1 k-point): 6 s on 16 vCPUs (Intel Xeon).", "Together these used 11 vCPU-minutes."]}}